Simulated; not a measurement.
{"formula": "Cs2Ba3(P2O7)2", "space_group": "P2_12_12_1", "property": "relaxed structure and ground state", "method": {"name": "rVV10", "program": "VASP 6.6.1", "in_general": "The crystal is relaxed with density functional theory in VASP, a plane-wave PAW code, using rVV10, a nonlocal van der Waals functional, with spin. DFT starts from a learned potential's guess (PET-MAD or PET-OMat) where that lies near the starting structure, and from the starting structure too where the guess goes far. A few collinear magnetic orders are tried wherever a moment survives, and the relaxation keeps the starting symmetry unless such an order lowers it. All this is at 0 K, for perfectly ordered crystals, without zero-point energy, spin–orbit coupling or a Hubbard U. VASP gives the energies, forces and stresses, and our own optimiser moves the atoms and the cell, with the stress corrected for the finite cutoff."}, "values": {"volume_Å3_per_atom": 17.81, "density_g_per_cm3": 4.16, "formation_energy_eV_per_atom": -2.728, "band_gap_eV": 4.56, "least_direct_gap_eV": 4.56, "magnetic_order": "none"}, "structure": {"cell": {"a": 9.058, "b": 9.611, "c": 18.824}, "sites": [["Cs", "4a", 0.083, 0.193, 0.1275], ["Cs", "4a", 0.2312, 0.6653, 0.8292], ["Ba", "4a", 0.0618, 0.0275, 0.509], ["Ba", "4a", 0.0854, 0.1424, 0.8853], ["Ba", "4a", 0.2515, 0.6652, 0.1635], ["P", "4a", 0.024, 0.8723, 0.0112], ["P", "4a", 0.1039, 0.9552, 0.7133], ["P", "4a", 0.1171, 0.9556, 0.2948], ["P", "4a", 0.2126, 0.5935, 0.4931], ["O", "4a", 0.0072, 0.4811, 0.7257], ["O", "4a", 0.0257, 0.3085, 0.56], ["O", "4a", 0.0389, 0.4875, 0.2318], ["O", "4a", 0.0493, 0.7611, 0.0684], ["O", "4a", 0.0884, 0.8115, 0.6794], ["O", "4a", 0.1121, 0.075, 0.659], ["O", "4a", 0.1115, 0.72, 0.504], ["O", "4a", 0.1157, 0.4647, 0.4568], ["O", "4a", 0.143, 0.9947, 0.3735], ["O", "4a", 0.1496, 0.9788, 0.0031], ["O", "4a", 0.169, 0.3866, 0.9354], ["O", "4a", 0.1756, 0.8073, 0.2805], ["O", "4a", 0.2221, 0.462, 0.0631], ["O", "4a", 0.2286, 0.0611, 0.25]], "relaxed_in": "rVV10", "starting_structure": "a measured one from the Crystallography Open Database", "before_relaxation": {"space_group": "P2_12_12_1", "cell": {"a": 9.017, "b": 9.606, "c": 18.689}, "sites": [["Cs", "4a", 0.0827, 0.1917, 0.1283], ["Cs", "4a", 0.2325, 0.6683, 0.8304], ["Ba", "4a", 0.0671, 0.0263, 0.5092], ["Ba", "4a", 0.0837, 0.147, 0.8845], ["Ba", "4a", 0.2485, 0.6662, 0.163], ["P", "4a", 0.0193, 0.8733, 0.0101], ["P", "4a", 0.1033, 0.9589, 0.7141], ["P", "4a", 0.1192, 0.9559, 0.2944], ["P", "4a", 0.2122, 0.5924, 0.4945], ["O", "4a", 0.0076, 0.4829, 0.7265], ["O", "4a", 0.0327, 0.3072, 0.5587], ["O", "4a", 0.0329, 0.4915, 0.2318], ["O", "4a", 0.0467, 0.7639, 0.0676], ["O", "4a", 0.0872, 0.817, 0.68], ["O", "4a", 0.1141, 0.0754, 0.6603], ["O", "4a", 0.1149, 0.7193, 0.5041], ["O", "4a", 0.1158, 0.4661, 0.4591], ["O", "4a", 0.1437, 0.9924, 0.3729], ["O", "4a", 0.1456, 0.9754, 0.0007], ["O", "4a", 0.1679, 0.3882, 0.9384], ["O", "4a", 0.1747, 0.8087, 0.2803], ["O", "4a", 0.225, 0.4612, 0.0643], ["O", "4a", 0.2344, 0.0559, 0.2519]]}}, "measured": ["The calculation began from the structure of COD 7037898 (Li et al., Dalton Transactions, 2016, doi:10.1039/c5dt05026j)."], "notes_on_the_results": {"notes": ["Relaxed Cs₂Ba₃(P₂O₇)₂: space group P2_12_12_1, 92 atoms in the primitive cell, 17.81 Å³ per atom, 4.16 g/cm³", "Neighbours: Cs1 has 10 O at 2.94 to 3.55 Å and 4 P at 3.43 to 3.75 Å [2 more O at 3.71 to 3.82 Å]. Cs2 has 10 O at 3.04 to 3.56 Å [1 more O at 3.87 Å]. Ba1 has 8 O at 2.62 to 2.99 Å. Ba2 and Ba3 have 7 O at 2.57 to 2.97 Å [more O from 3.52 Å]. P1, P2 and P4 have 4 O at 1.53 to 1.68 Å. P3 has 4 O (1 at 1.53, 2 at 1.54 and 1 at 1.66 Å) and 1 Cs at 3.43 Å. O1, O2, O4, O6, O10 and O11 have 1 P at 1.53 to 1.55 Å, 2 Ba at 2.62 to 2.90 Å and 1 Cs at 3.18 to 3.54 Å. O3 has 1 P at 1.53 Å, 1 Ba at 2.88 Å and 3 Cs (1 at 3.14, 1 at 3.47 and 1 at 3.48 Å). O5 has 1 P at 1.53 Å, 1 Ba at 2.57 Å and 2 Cs at 3.13 and 3.41 Å. O7, O12 and O13 have 1 P at 1.54 Å, 2 Ba at 2.68 to 2.99 Å and 1 Cs at 3.05 to 3.12 Å. O8 and O14 have 2 P at 1.66 to 1.68 Å (131 to 135° apart) and 2 Cs at 2.94 to 3.25 Å. O9 has 1 P at 1.54 Å, 2 Ba at 2.67 and 2.80 Å and 2 Cs at 3.55 and 3.56 Å. The shortest Ba–P distance is 3.32 Å.", "Formation energy: −2.728 eV per atom, from bcc Cs (space group Im-3m), bcc Ba (space group Im-3m), black P (space group Cmce; measured enthalpies usually start from red P or else from white P, which lies higher) and O₂ molecules.", "Magnetism: no moments survive from a start with parallel spins.", "Band gap (rVV10): 4.56 eV, direct, at Γ. The valence bands are as high at the zone-boundary point k = (0, 0, 0.5), to within 0.01 eV. Here k is in the reciprocal axes of the conventional cell."]}, "run_times": {"this_calculation": ["The learned potential PET-MAD, first guess at the structure, which DFT may not use (92 atoms): 31 s on 4 vCPUs (AMD EPYC).", "VASP, rVV10 single point, 2 runs (92 atoms): 23 min (4 k-points, spin-polarised, light settings) and 25 min (18 k-points) on 32 vCPUs (AMD EPYC).", "The learned potential PET-OMat, finite-difference Hessian to precondition DFT's relaxation (92 atoms): 43 s on 4 vCPUs (AMD EPYC).", "VASP, rVV10 relaxation (92 atoms, 4 k-points, 5 steps): 83 min on 32 vCPUs (AMD EPYC).", "VASP, rVV10 single point with band energies (92 atoms, 8 k-points, bands at 37 k-points): 68 min on 32 vCPUs (AMD EPYC).", "Together these used 106 vCPU-hours."]}}